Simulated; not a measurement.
{"formula": "MgPSeS2", "space_group": "C2/m", "property": "point defect", "of": {"defect": "Br on S's site"}, "method": {"name": "HSE06 supercell at one k-point, with the atoms held where r²SCAN+rVV10 left them after a search in PBEsol, and corrected for its size", "program": "VASP 6.6.1, with our DFT code for the band gap and the permittivities, and pydefect 0.10.1 for the correction"}, "notes": ["Charges from +1 to −1 were calculated, in a supercell of 50 atoms whose images lie 10.6 Å apart. There, at one mean-value k-point, away from Γ, VASP relaxed ten defect structures with PBEsol, and then, with r²SCAN+rVV10, the best at each charge that the defect held. A relaxation stops, often at its first step in the second functional, once it is predicted to gain under 4 meV more in the first or 8 meV in the second, and that gain is counted. One that runs out of steps may have up to 50 meV left. The size correction (after Kumagai and Oba) uses a static permittivity of 4.5 to 9.5 by axis.", "Only the nearest neighbours are listed, so longer bonds may be left out.", "The remaining notes are on the crystal's structure and ground state.", "The gap in r²SCAN+rVV10 is typically 20 to 30% too narrow, by our tests."], "caution": "Some of these results are doubtful; see the notes after them.", "structure": {"cell": {"a": 6.222, "b": 10.607, "c": 6.987, "beta": 106.26}, "sites": [["Mg", "4g", 0, 0.1696, 0], ["P", "4i", 0.4397, 0, 0.836], ["Se", "4i", 0.2545, 0, 0.2606], ["S", "8j", 0.2409, 0.3385, 0.239]], "relaxed_in": "r²SCAN+rVV10", "starting_structure": "a calculated one from the Open Quantum Materials Database"}, "values": {"host_band_gap_eV": 3.45, "stable_charges": [1, 0, -1], "transition_levels": [{"charges": "+1/0", "above_valence_band_eV": 1.71, "below_conduction_band_eV": 1.74}, {"charges": "0/-1", "above_valence_band_eV": 1.95, "below_conduction_band_eV": 1.5}]}, "ground_state": {"method": "r²SCAN+rVV10", "program": "our DFT code", "energy_above_hull_meV_per_atom": 5, "magnetic_order": "none"}, "notes_on_the_results": {"notes": ["VASP then ran HSE06 on three of the defect's structures and on the perfect cell, with the atoms held. Those are the states that were stable in r²SCAN or might become so, and the hybrid hasn't tested any other charge. The valence-band top is the perfect cell's highest level, moved by r²SCAN's step from its k-point to the true top, and the gap of 3.4 eV is HSE06's by our DFT code.", "As the Fermi level rises through the gap, the defect's charge goes from +1 to 0, then −1. (+1/0) lies 1.71 eV above the valence-band top and 1.74 eV below the conduction-band bottom. (0/−1) lies 1.95 eV above the valence-band top and 1.50 eV below the conduction-band bottom.", "Counting from the valence-band top, the study from r²SCAN+rVV10's energies, in the same gap, has (+1/0) at 1.62 eV; (0/−1) at 2.04 eV.", "At a charge of +1, it has 1 P at 2.31 Å, where S had 1 P at 2.03 Å. At a charge of 0, with one unpaired electron and 66% of the atoms' spin on one P and one Br, it has 2 Mg at 2.65 Å and 1 P at 2.70 Å, where S had 1 P at 2.03 Å and 2 Mg at 2.62 Å, and lies 0.5 Å off the site. At a charge of −1, it has 2 Mg at 2.55 to 2.58 Å and 1 P at 2.96 Å, where S had 1 P at 2.03 Å and 2 Mg at 2.62 Å, and lies 0.8 Å off the site.", "HSE06 often makes so wide a gap too narrow, by a few tenths of an eV or, in the widest, by over 2 eV, so levels may lie further from one edge or both than is given, and one just inside the true gap may be missed."], "on_the_method": {"known_error": "Twenty donors' levels were 0.13 eV from measured ones on average, but the eight deeper than 0.1 eV were 0.3 off and the worst 1.2."}}, "run_times": {"this_property": ["Our DFT code, r²SCAN single point, 2 runs (10 atoms): 9 s (45 k-points) and 19 s (180 k-points) on 4 vCPUs (AMD EPYC).", "Our DFT code, r²SCAN single point with band energies (10 atoms, 45 k-points, bands at 99 k-points): 7 s on 16 vCPUs (AMD EPYC).", "Our DFT code, r²SCAN single point with band energies, 2 runs (10 atoms, 45 k-points): 10 s (bands at 11 k-points) and 13 s (bands at 33 k-points) on 4 vCPUs (AMD EPYC).", "Our DFT code, HSE06 single point with band energies (10 atoms, 45 k-points, bands at 3 k-points): 38 s on 16 vCPUs (AMD EPYC).", "Our DFT code, r²SCAN single point with band energies (10 atoms, 100 k-points, bands at 4 k-points): 13 s on 4 vCPUs (Intel Xeon).", "Our DFT code, r²SCAN DFPT Γ-point phonons, permittivity and Born charges with their ground state (10 atoms, 84 k-points, further k-points of its own for the field's response): 57 s on 16 vCPUs (Intel Xeon).", "pydefect, finite-size charge corrections, 11 runs: 2 to 3 s each on 4 vCPUs (AMD EPYC), summing to 29 s.", "Its runs, timed or not, include those on the perfect crystal, and the semilocal search for the defect's structures."]}}